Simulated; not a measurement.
{"formula": "Ce2BeSiC", "space_group": "P2_1/m", "property": "magnetic ground state among collinear orders", "method": {"name": "r²SCAN", "program": "dft", "known_error": "On compounds of Ce, Yb and the actinides in our tests, it told rightly whether a magnet has a net moment or is an antiferromagnet in 29 of 41, and gave moments to 30 of 43 that have no magnetic order. Its competing phases and elements may have used any of our builds. Put on one zero, their energies agreed within 0.13 meV per atom in nine of ten, but about one magnetic run in fifty ended in another state."}, "notes": ["The moments are spins alone, and a site's is that within a sphere whose radius is about 0.4 of its atom's shortest bond.", "A label such as Ce1 counts that element's sites, in the structure's order.", "The polarisation is averaged over about 0.1 eV.", "r²SCAN leaves the 4f electron of trivalent Ce at the Fermi level, which can make an insulator a metal. A partly filled 4f shell has several states in r²SCAN, and a calculation can end in one that is up to 0.1 eV per atom above the lowest.", "r²SCAN can give a metal moments that are too large, or that the real one lacks, and can choose the wrong order.", "The moment on Ce is the spin alone, without the orbital moment, which opposes the spin and is usually larger."], "caution": "Some of these results are doubtful; see the notes after them.", "structure": {"cell": {"a": 6.46, "b": 3.865, "c": 8.179, "beta": 107.89}, "sites": [["Ce", "2e", 0.2013, 0.25, 0.3908], ["Ce", "2e", 0.2199, 0.25, 0.9643], ["Be", "2e", 0.5491, 0.25, 0.7546], ["Si", "2e", 0.6524, 0.25, 0.2953], ["C", "2e", 0.8288, 0.25, 0.8321]], "relaxed_in": "r²SCAN", "starting_structure": "a calculated one from the Alexandria database"}, "values": {"magnetic_order": "ferromagnetic", "kind_of_order_is_decided_in_this_method": true, "net_moment_μB_per_formula_unit": 1.79, "magnetisation_T": 0.21, "site_moments_μB": {"Ce1": 0.82, "Ce2": 0.56, "C": -0.04}, "spin_polarisation_at_fermi_level_percent": 72, "list_of_orders": [{"order": "parallel spins", "energy_meV_per_magnetic_atom": 0}, {"order": "spins opposed in none of the Ce1–Ce2 pairs at 3.53 Å, none of the Ce2–Ce2 pairs at 3.63 Å, none at 3.98 Å and all of the Ce1–Ce1 pairs at 4.07 Å", "energy_meV_per_magnetic_atom": 4.2}, {"order": "spins opposed in none of the Ce1–Ce2 pairs at 3.53 Å, 1/4 of the Ce2–Ce2 pairs at 3.63 Å, 1/4 at 3.98 Å and 1/4 of the Ce1–Ce1 pairs at 4.07 Å", "energy_meV_per_magnetic_atom": 6.2}, {"order": "spins opposed in all of the Ce1–Ce2 pairs at 3.53 Å, none of the Ce2–Ce2 pairs at 3.63 Å, none at 3.98 Å and none of the Ce1–Ce1 pairs at 4.07 Å", "energy_meV_per_magnetic_atom": 10.2}]}, "ground_state": {"method": "r²SCAN", "program": "dft", "energy_above_hull_meV_per_atom": 0}, "notes_on_the_results": {"notes": ["By their coarse meshes of k-points, the list's energies can be several meV off.", "This is the lowest state found from 26 collinear starts. The list's distances and energies, per Ce, are from rougher runs with fewer k-points, on the structure relaxed from parallel spins. With the full k-points, and relaxed only where that promised a gain, the best other state lies 4.3 meV per Ce higher. The list leaves out further states, from +6.4 up."]}}